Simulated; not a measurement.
{"formula": "Ca2AgSbSe4", "space_group": "P2/m", "property": "electric field gradients and quadrupole couplings", "method": {"name": "r²SCAN+rVV10", "program": "dft", "known_error": "In our tests on 74 crystals, 83 quadrupole couplings of various elements lay typically 10% from the measured ones, and within 25% four times in five, though small ones can be far off."}, "notes": ["The gradients are for atoms at rest. Vzz is the tensor's principal value of largest size. A coupling is the size of eQVzz/h, for the isotope's tabulated quadrupole moment Q (Stone, IAEA, INDC(NDS)-0833, 2021). A site's number counts its element's sites in the structure's order.", "Spin–orbit coupling is left out, which can move the gradients at and beside Sb. In our tests it moved some heavy elements' by next to nothing, and Bi's in Bi₂Se₃ by over half.", "The remaining notes are on the crystal's structure and ground state.", "r²SCAN+rVV10 puts Cu's and Ag's filled d levels too high, so such a compound's gap is typically 0.6 to 1.1 eV too narrow, and can close."], "structure": {"cell": {"a": 7.085, "b": 4.145, "c": 7.193, "beta": 109.51}, "sites": [["Ag", "1a", 0, 0, 0], ["Ca", "1e", 0.5, 0.5, 0], ["Ca", "1g", 0.5, 0, 0.5], ["Sb", "1f", 0, 0.5, 0.5], ["Se", "2m", 0.2442, 0, 0.745], ["Se", "2n", 0.2431, 0.5, 0.2514]], "relaxed_in": "r²SCAN+rVV10", "starting_structure": "a calculated one from the Alexandria database"}, "values": {"sites": {"Ag": {"Vzz_1e21_V_per_m2": 2.24, "asymmetry": 0.01}, "Ca1": {"Vzz_1e21_V_per_m2": -0.54, "asymmetry": 0.18, "isotope": "43Ca", "quadrupole_coupling_size_MHz": 0.537, "highest_NQR_line_MHz": 0.115}, "Ca2": {"Vzz_1e21_V_per_m2": 0.36, "asymmetry": 0.35, "isotope": "43Ca", "quadrupole_coupling_size_MHz": 0.354, "highest_NQR_line_MHz": 0.075}, "Sb": {"Vzz_1e21_V_per_m2": -8.26, "asymmetry": 0.19, "Vzz_axis": "towards a neighbouring Se", "isotope": "121Sb", "quadrupole_coupling_size_MHz": 108, "highest_NQR_line_MHz": 32.3}, "Se1": {"Vzz_1e21_V_per_m2": -15.3, "asymmetry": 0.03}, "Se2": {"Vzz_1e21_V_per_m2": 14.5, "asymmetry": 0.03}}}, "ground_state": {"method": "r²SCAN+rVV10", "program": "dft", "energy_above_hull_meV_per_atom": 102, "magnetic_order": "none"}, "notes_on_the_results": {"notes": ["By Löwdin's projections, Sb's p orbital along the axis of Vzz holds 0.80 electrons, and the two across it 0.75 each on average. These counts move charge from anions to cations, so they compare only between sites with like neighbours, and to about 0.03 electron. In our tests an imbalance of under 0.2 electron followed the gradient poorly."]}, "run_times": {"this_property": ["r²SCAN+rVV10 single point with electric field gradients (8 atoms, 210 k-points): 26 s on 4 vCPUs (AMD EPYC).", "r²SCAN+rVV10 single point (8 atoms, 210 k-points): 28 s on 4 vCPUs (AMD EPYC).", "Together these used 3.6 vCPU-minutes."]}}